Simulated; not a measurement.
{"formula": "LaAg2GaAl", "space_group": "P4/nmm", "property": "Bader charges", "method": {"name": "r²SCAN, with Bader's analysis of the density", "program": "our DFT code", "known_error": "In our tests on over 100 crystals, our DFT code's and VASP's mean charges of an element differed by 0.01 e in the median, and by about 0.3 e at most, in perchlorates, where our DFT code's match a calculation with all the electrons."}, "notes": ["Sites are numbered by element in the order of the structure's list, and are given only where an element's atoms differ by 0.05 e or more.", "A Bader charge is not an oxidation state: in a salt it's usually smaller, and in an alloy it also counts how the atoms share the space.", "Our own script averages the atoms' charges, and gives any maximum of the density on a bond between two like atoms of a non-metal or metalloid to those atoms.", "Electrons between the atoms, as in an electride, count as an atom's unless the density has a maximum there."], "structure": {"origin_choice": 2, "cell": {"a": 4.492, "c": 10.564}, "sites": [["La", "2c", 0.25, 0.25, 0.2572], ["Ag", "2a", 0.75, 0.25, 0], ["Ag", "2c", 0.25, 0.25, 0.6304], ["Ga", "2b", 0.75, 0.25, 0.5], ["Al", "2c", 0.25, 0.25, 0.8719]], "relaxed_in": "r²SCAN", "starting_structure": "a calculated one from the Open Quantum Materials Database"}, "values": {"mean_charges_e": {"La": 1.55, "Ag": -1.22, "Ga": -0.08, "Al": 0.97}, "charges_of_unlike_sites_e": {"Ag1": -1.32, "Ag2": -1.12}, "mean_basin_volumes_Å3": {"La": 23.5, "Ag": 25.5, "Ga": 18.7, "Al": 13.4}}, "ground_state": {"method": "r²SCAN", "program": "our DFT code", "energy_above_hull_meV_per_atom": 74, "magnetic_order": "none"}, "run_times": {"this_property": ["Our DFT code, r²SCAN single point with Bader charges (10 atoms, 432 k-points): 31 s on 4 vCPUs (AMD EPYC)."]}}